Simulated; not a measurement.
{"formula": "CsH3P2O6", "space_group": "P-1", "property": "orbital make-up of the electronic states", "method": {"name": "r²SCAN, with Löwdin's projections of the states", "program": "our DFT code", "known_error": "In our tests on 61 crystals, our DFT code and VASP agreed within 0.05 eV on a centre and 1 point on a share nine times in ten, but another choice of orbitals often changes a share by 10 to 60% of itself, and typically moves a centre by 0.1 eV, or by 0.3 for an early metal's d and 0.7 for a metal's p."}, "notes": ["Our DFT code projects the states on free atoms' orbitals, made orthogonal by Löwdin's method, and our own script averages over energy, so counts and shares are approximate.", "A shell's centre is the mean energy of the middle 80% of its filled states, over all its element's atoms, and its marks are the means around their 10% and 90% points. Its count includes its share of the bonds, so a formally empty shell has one too.", "What a shell has below the lowest energy that is counted, as in the 2s bands of N, O and F, is left out, so its count can be short.", "Energies are from the valence-band top, and states are counted down to −12 eV, or −17 for Cs 5p. A shell may have gaps between its marks, so its centre is a mean and needn't be a level. Weight in a distant band can pull a mark far out, and the centre too.", "The shares of the highest filled and the lowest empty state are means over any states that are degenerate with them. Those within 0.3 eV can differ, since a flatter band nearby can outweigh that state.", "The empty d shell of Cs isn't projected on, so the other atoms' shares take in part of that weight.", "These states are calculated without spin–orbit coupling, which would split Cs 5p.", "The remaining notes are on the crystal's structure and ground state.", "The gap in r²SCAN is typically 20 to 30% too narrow, by our tests."], "caution": "Some of these results are doubtful; see the notes after them.", "values": {"filled_shells": {"Cs 5p": {"electrons_per_atom": 6.0, "centre_eV": -5.86, "lower_mark_eV": -6.1, "upper_mark_eV": -4.9}, "H 1s": {"electrons_per_atom": 0.4, "centre_eV": -7.8, "lower_mark_eV": -9.8, "upper_mark_eV": -4.2}, "P 3p": {"electrons_per_atom": 1.5, "centre_eV": -5.34, "lower_mark_eV": -8.7, "upper_mark_eV": -1.8}, "O 2p": {"electrons_per_atom": 5.0, "centre_eV": -3.09, "lower_mark_eV": -7.5, "upper_mark_eV": -0.9}}, "shares_within_0.3_eV_of_the_valence_band_top_percent": {"O 2p": 74, "P 3p": 9, "H 1s": 1, "the rest": 17}, "shares_within_0.3_eV_of_the_conduction_band_bottom_percent": {"P 3p": 36, "O 2p": 16, "H 1s": 3, "the rest": 45}, "shares_of_the_highest_filled_state_percent": {"O 2p": 75, "P 3p": 8, "the rest": 16}, "shares_of_the_lowest_empty_state_percent": {"P 3p": 9, "O 2p": 5, "H 1s": 4, "the rest": 82}}, "structure": {"cell": {"a": 7.468, "b": 7.588, "c": 7.822, "alpha": 88.66, "beta": 64.75, "gamma": 61.62}, "sites": [["Cs", "2i", 0.0403, 0.3026, 0.2704], ["H", "2i", 0.0901, 0.7945, 0.2584], ["H", "2i", 0.3841, 0.2107, 0.8257], ["H", "2i", 0.4585, 0.7097, 0.6775], ["P", "2i", 0.3482, 0.0323, 0.6356], ["P", "2i", 0.4552, 0.5712, 0.1435], ["O", "2i", 0.1384, 0.2105, 0.6382], ["O", "2i", 0.2398, 0.7944, 0.1977], ["O", "2i", 0.3446, 0.41, 0.876], ["O", "2i", 0.3353, 0.8346, 0.6458], ["O", "2i", 0.3828, 0.4503, 0.2873], ["O", "2i", 0.4002, 0.0672, 0.8009]], "relaxed_in": "r²SCAN", "starting_structure": "a calculated one from the Materials Project"}, "ground_state": {"method": "r²SCAN", "program": "our DFT code", "energy_above_hull_meV_per_atom": 38, "magnetic_order": "none"}, "notes_on_the_results": {"notes": ["The highest energy at which Cs 5p holds most of the states is −5.69 eV, with no empty range between that and the next filled states.", "The rest of the states lies in shells that aren't named, such as most elements' outer s, or in no orbital, as between the atoms. At the conduction-band bottom it is so large that the named shells are a poor description. Most metals' empty p shells aren't projected on, so their neighbours' counts and shares take in part of that weight."]}, "run_times": {"this_property": ["Our DFT code, r²SCAN single point with density of states (24 atoms, 80 k-points, 720-point k-mesh for the density of states): 70 s on 16 vCPUs (AMD EPYC)."]}}